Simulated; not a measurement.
{"formula": "Sr3AlP3", "space_group": "Cmce", "property": "band gap", "method": {"name": "HSE06, without phonons or spin–orbit coupling, but for the values that name the coupling", "program": "dft", "known_error": "In our tests on 150 semiconductors to which it gave 1 to 4 eV, HSE06 missed the measured gap by 0.3 eV on average, and was up to about 1 eV too narrow in ionic ones."}, "caution": "The crystal's structure or ground state is in some doubt; see the notes after the results.", "values": {"band_gap_eV": 1.79, "gap_type": "direct", "valence_top_at": "Γ", "conduction_bottom_at": "Γ", "least_direct_gap_eV": 1.79, "band_gap_with_spin_orbit_eV": 1.79}, "structure": {"cell": {"a": 18.642, "b": 6.435, "c": 12.372}, "sites": [["Sr", "8f", 0, 0.1688, 0.1529], ["Sr", "16g", 0.1772, 0.1848, 0.8684], ["Al", "8d", 0.4159, 0, 0], ["P", "8f", 0, 0.2075, 0.4003], ["P", "16g", 0.1576, 0.2004, 0.6189]], "relaxed_in": "r²SCAN+rVV10", "starting_structure": "a calculated one from the Alexandria database"}, "ground_state": {"method": "r²SCAN+rVV10", "program": "dft", "energy_above_hull_meV_per_atom": 0, "band_gap_eV": 1.4, "magnetic_order": "none"}, "notes_on_the_results": {"notes": ["Spin–orbit coupling doesn't change the gap in r²SCAN on this structure, and so is taken not to change HSE06's.", "The remaining notes are on the crystal's structure and ground state.", "Learned potentials relaxed some other structures of this formula and put them higher, and DFT didn't calculate them, so one may still be lower."]}, "run_times": {"this_property": ["HSE06 single point with band energies (28 atoms, 12 k-points, bands at 3 k-points): 30 s on 32 vCPUs (AMD EPYC).", "r²SCAN single point (28 atoms, 12 k-points): 15 s on 4 vCPUs (AMD EPYC).", "r²SCAN single point (28 atoms, 48 k-points): 19 s on 16 vCPUs (AMD EPYC).", "r²SCAN single point with band energies (28 atoms, 12 k-points, bands at 31 k-points): 17 s on 16 vCPUs (AMD EPYC).", "r²SCAN single point with band energies (28 atoms, 12 k-points, bands at 4 k-points): 19 s on 4 vCPUs (AMD EPYC).", "r²SCAN+SOC single point with band energies (28 atoms, 12 k-points, with a search for the band edges over many further k-points): 29 s on 16 vCPUs (AMD EPYC).", "Together these used 36 vCPU-minutes.", "Of these, the runs added for a study of the band edges with spin–orbit coupling (methods run: r²SCAN, r²SCAN+SOC) used 20 vCPU-minutes.", "A calculation may also rest on runs that weren't added for it."]}}